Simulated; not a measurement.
{"formula": "Zn2GeO4", "space_group": "R-3", "property": "the band gap in LAK, TASK, mTASK or HLE17, semilocal stand-ins for a hybrid", "method": {"name": "a meta-GGA made for gaps, starting from the crystal as relaxed in r²SCAN", "program": "VASP 6.6.1", "settings": {"functional": "HLE17"}, "run_in": "HLE17", "in_general": "Each meta-GGA is self-consistent on the ground state's structure and magnetic order, without spin–orbit coupling. Against measured gaps, our mean signed errors for s–p semiconductors and for insulators over 4.5 eV were: TASK +0.1 and −0.5 eV, mTASK +0.4 and +0.5, LAK −0.2 and −2.4, HLE17 −0.3 and −1.7, and r²SCAN −0.6 and −2.5. All were low for oxides with empty d shells, and TASK averaged −0.7 in oxides and fluorides. VASP gives the levels, and our own scripts find the band edges. Any check in GPAW calls Libxc through a wrapper of our own for LAK and HLE17, and makes some of its PAW files afresh.", "caveats": ["HLE17's authors scaled its exchange and correlation empirically, partly to match semiconductors' measured band gaps, and this crystal may have been among those used."]}, "structure": {"cell": {"a": 14.249, "c": 9.516}, "sites": [["Zn", "18f", 0.0215, 0.2117, 0.0843], ["Zn", "18f", 0.0243, 0.2152, 0.4172], ["Ge", "18f", 0.0196, 0.2143, 0.7498], ["O", "18f", 0.0027, 0.3279, 0.7485], ["O", "18f", 0.0842, 0.2088, 0.9037], ["O", "18f", 0.0877, 0.2106, 0.5976], ["O", "18f", 0.1015, 0.2142, 0.2501]], "relaxed_in": "r²SCAN", "starting_structure": "a measured one from the Crystallography Open Database"}, "values": {"band_gap_in_HLE17_in_eV": 3.41, "excess_of_the_least_direct_gap_over_the_band_gap_in_HLE17_in_eV": 0}, "notes_on_the_results": {"notes": ["Band gap in HLE17, by VASP, on the structure that r²SCAN gave: 3.41 eV, direct, at Γ.", "Band gap in r²SCAN itself, by our DFT code in the ground state: 2.73 eV, direct, at Γ."]}, "run_times": {"this_calculation": ["VASP, HLE17 ground state and band-edge search (42 atoms, 3×3×3 k-mesh): 66 min on 16 vCPUs (AMD EPYC)."]}}